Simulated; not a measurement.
{"formula": "Sc4Zn", "space_group": "I4/mmm", "property": "relaxed structure and formation energy", "method": {"name": "r²SCAN", "program": "dft", "known_error": "On alloys and other crystals with few anions or none in our tests, it missed measured formation enthalpies by 0.05 eV per atom and volumes by 1.5% on average. Its competing phases and elements may have used any of our builds. Put on one zero, their energies agreed within 0.13 meV per atom in nine of ten, but about one magnetic run in fifty ended in another state."}, "notes": ["A learned potential took the relaxation's first steps, and DFT finished it. No distortion of lower symmetry was looked for, except any that an order of spins or orbitals brings, so the crystal may be unstable against one.", "The hull is built from a list of measured and predicted phases of these elements, in the same method. Most of those were relaxed by a learned potential and then loosely by DFT, which in a few left the potential's cell as it was.", "In our tests the cohesive energies of 22 transition metals missed by 0.4 eV per atom on average, and a compound carries its elements' errors in proportion.", "The states at the Fermi level are averaged over about 0.1 eV.", "A label such as Sc1 counts that element's sites, in the structure's order.", "The formation energy is relative to hcp Sc (ferromagnetic in r²SCAN, unlike the real metal; the moments lower that metal by about 40 meV per Sc atom) and hcp Zn.", "Our list of phases has no other structure of this formula, so none was compared.", "r²SCAN can give a metal moments that are too large, or that the real one lacks, and can choose the wrong order."], "caution": "Some of these results are doubtful; see the notes after them.", "structure": {"cell": {"a": 3.308, "c": 20.713}, "sites": [["Sc", "4e", 0, 0, 0.193], ["Sc", "4e", 0, 0, 0.4177], ["Zn", "2a", 0, 0, 0]], "relaxed_in": "r²SCAN", "before_relaxation": {"source": "a calculated one from the Alexandria database", "space_group": "I4/mmm", "cell": {"a": 3.265, "c": 21.011}, "sites": [["Sc", "4e", 0, 0, 0.1957], ["Sc", "4e", 0, 0, 0.4163], ["Zn", "2a", 0, 0, 0]]}}, "values": {"formation_energy_eV_per_atom": -0.121, "energy_above_hull_meV_per_atom": 56, "cohesive_energy_eV_per_atom": 3.64, "band_gap_eV": 0.0, "states_at_fermi_level_per_eV_per_atom": 0.83, "unenhanced_sommerfeld_coefficient_mJ_per_K2_per_mol_of_atoms": 1.96, "density_g_per_cm3": 3.59, "volume_Å3_per_atom": 22.66, "magnetic_order": "ferromagnetic", "kind_of_order_is_decided_in_this_method": false, "net_moment_μB_per_formula_unit": 2.74, "dimensions_of_bonding": 3, "is_polar": false, "nearest_neighbours_Å": {"Sc–Zn": 2.89, "Sc–Sc": 3.28}, "neighbours": {"Sc1": "12 Sc (4 at 3.28, 4 at 3.31 and 4 at 3.32 Å) [cuboctahedron]", "Sc2": "4 Zn at 2.89 Å and 9 Sc (4 at 3.28, 4 at 3.31 and 1 at 3.41 Å)", "Zn": "8 Sc at 2.89 Å and 4 Zn at 3.31 Å"}, "lowest_mixture_of_other_formulas": [{"formula": "Sc2Zn", "space_group": "Pnma", "share_of_atoms": 0.6, "formation_energy_eV_per_atom": -0.295, "structure_is_from": "OQMD"}, {"formula": "Sc", "share_of_atoms": 0.4}], "energy_above_that_mixture_meV_per_atom": 56}, "notes_on_the_results": {"notes": ["Another state ties with parallel spins, which are shown by convention.", "The relaxed crystal is itself among the listed phases, one from Alexandria.", "The magnetic order is undecided, since the lowest states are too close to rank with confidence."]}, "run_times": {"relaxation_and_ground_state": ["The learned potential PET-MAD, first guess at the structure, which DFT may not use (5 atoms): 12 s on 4 vCPUs (AMD EPYC).", "r²SCAN single point, 20 runs: from 9 s (5 atoms, 400 k-points, light settings) to 49 s (5 atoms, 1,600 k-points, spin-polarised) on 4 vCPUs (AMD EPYC), summing to 6.5 min.", "r²SCAN single point, 7 runs (spin-polarised): from 10 s (10 atoms, 196 k-points, light settings) to 1.7 min (20 atoms, 400 k-points) on 16 vCPUs (AMD EPYC), summing to 3.5 min.", "r²SCAN relaxation (5 atoms, 324 k-points, spin-polarised, 4 steps): 26 s on 4 vCPUs (AMD EPYC).", "r²SCAN relaxation (20 atoms, 96 k-points, spin-polarised, 5 steps): 53 s on 16 vCPUs (AMD EPYC).", "r²SCAN single point with band energies (5 atoms, 1,600 k-points, bands at 198 k-points, spin-polarised): 13 s on 16 vCPUs (AMD EPYC).", "Together these used 1.7 vCPU-hours."]}}